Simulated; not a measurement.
{"formula": "RhSbS3", "space_group": "P2_1/m", "property": "spin–orbit splittings at the band edges", "method": {"name": "r²SCAN with spin–orbit coupling", "program": "dft", "known_error": "In our tests on 11 semiconductors with no atom heavier than tellurium, r²SCAN's split-off energies were typically 5% under the measured ones (in Carrier and Wei, arXiv:cond-mat/0403409), while its gaps are usually too narrow, and its spin splittings have had only one test against measurement (Sakano et al., arXiv:1205.3005)."}, "notes": ["The bands, and so the gap, were made self-consistent with spin–orbit coupling, with no atom moved.", "The crystal has an inversion, which with time reversal keeps every level twofold, so no band's spins are split.", "Coordinates of k are in the reciprocal axes of the conventional cell."], "caution": "The crystal's structure or ground state is in some doubt; see the notes after the results.", "structure": {"cell": {"a": 6.323, "b": 3.637, "c": 8.96, "beta": 90.41}, "sites": [["Rh", "2e", 0.0804, 0.25, 0.3339], ["Sb", "2e", 0.4143, 0.25, 0.6999], ["S", "2e", 0.0632, 0.25, 0.8185], ["S", "2e", 0.3911, 0.25, 0.1613], ["S", "2e", 0.8066, 0.25, 0.5119]], "relaxed_in": "r²SCAN+rVV10", "starting_structure": "a calculated one from the Alexandria database"}, "values": {"r²SCAN_gap_without_the_coupling_eV": 0.09, "r²SCAN_gap_with_the_coupling_eV": 0.09, "valence_top_at": "near k = (0, 0.04, 0.5)", "conduction_bottom_at": "near k = (0, 0.29, 0.5)", "valence_spin_splitting_meV": 0, "valence_spin_splitting_coefficient_α_eV_Å": 0, "conduction_spin_splitting_meV": 0, "conduction_spin_splitting_coefficient_α_eV_Å": 0}, "ground_state": {"method": "r²SCAN+rVV10", "program": "dft", "energy_above_hull_meV_per_atom": 100, "magnetic_order": "none"}, "notes_on_the_results": {"notes": ["Without the coupling, neither edge is a threefold level that lies clear of the other bands, so no split-off energy is given.", "The remaining notes are on the crystal's structure and ground state.", "Another structure of this formula, one from Alexandria in space group Pnma, lies 96 meV per atom below the crystal.", "In r²SCAN+rVV10, a gap as narrow as this crystal's is often half the real one, or less."]}, "run_times": {"this_property": ["r²SCAN single point, 2 runs (10 atoms): 7 s (48 k-points) and 14 s (192 k-points) on 4 vCPUs (AMD EPYC).", "r²SCAN single point with band energies (10 atoms, 120 k-points, bands at 180 k-points): 10 s on 16 vCPUs (AMD EPYC).", "r²SCAN single point with band energies, 3 runs (10 atoms, 120 k-points): from 14 s (bands at 34 k-points) to 16 s (bands at 55 k-points) on 4 vCPUs (AMD EPYC), summing to 45 s.", "r²SCAN+SOC single point with band energies (10 atoms, 72 k-points, with a search for the band edges over many further k-points): 16 s on 16 vCPUs (AMD EPYC).", "Together these used 11 vCPU-minutes."]}}